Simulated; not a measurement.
{"formula": "Mo3Mn", "space_group": "Pm-3n", "property": "orbital make-up of the electronic states", "method": {"name": "r²SCAN, with Löwdin's projections of the states", "program": "our DFT code", "known_error": "In our tests on 61 crystals, our DFT code and VASP agreed within 0.05 eV on a centre and 1 point on a share nine times in ten, but another choice of orbitals often changes a share by 10 to 60% of itself, and typically moves a centre by 0.1 eV, or by 0.3 for an early metal's d and 0.7 for a metal's p."}, "notes": ["Our DFT code projects the states on free atoms' orbitals, made orthogonal by Löwdin's method, and our own script averages over energy, so counts and shares are approximate.", "A shell's centre is the mean energy of the middle 80% of its filled states, over all its element's atoms, and its marks are the means around their 10% and 90% points. Its count includes its share of the bonds, so a formally empty shell has one too.", "Energies are from the Fermi level, and states are counted down to −12 eV, or −17 for Mo 4d. A shell may have gaps between its marks, so its centre is a mean and needn't be a level. Weight in a distant band can pull a mark far out, and the centre too.", "Densities of states are of both spins, and are converged to about 5%, except beside narrow peaks and in dips. Those at the Fermi level are averaged over about 0.1 eV, so beside a steep edge they take in its tail.", "The rest of the states lies in shells that aren't named, such as most elements' outer s, or in no orbital, as between the atoms. Most metals' empty p shells aren't projected on, so their neighbours' counts and shares take in part of that weight.", "The remaining notes are on the crystal's structure and ground state.", "r²SCAN can give a metal moments that are too large, or that the real one lacks, and can choose the wrong order."], "values": {"filled_shells": {"Mo 4d": {"electrons_per_atom": 5.3, "centre_eV": -2.54, "lower_mark_eV": -4.5, "upper_mark_eV": -0.6}, "Mn 3d": {"electrons_per_atom": 5.6, "centre_eV": -2.48, "lower_mark_eV": -4.2, "upper_mark_eV": -0.6}}, "states_at_the_fermi_level_per_eV_per_atom": 0.91, "mean_states_per_eV_per_atom_in_ranges_from_the_fermi_level": {"−1.5 to 0 eV": 1.07, "−0.3 to 0 eV": 0.95, "0 to 0.3 eV": 0.78, "0 to 1.5 eV": 0.65}, "shares_at_the_fermi_level_percent": {"Mo 4d": 68, "Mn 3d": 24, "the rest": 8}, "states_at_the_fermi_level_per_eV_per_atom_of_its_element": {"Mo 4d": 0.83, "Mn 3d": 0.86}}, "structure": {"cell": {"a": 4.932}, "sites": [["Mo", "6c", 0.25, 0, 0.5], ["Mn", "2a", 0, 0, 0]], "relaxed_in": "r²SCAN", "starting_structure": "a calculated one from the Alexandria database"}, "ground_state": {"method": "r²SCAN", "program": "our DFT code", "energy_above_hull_meV_per_atom": 64, "magnetic_order": "antiferromagnetic"}, "notes_on_the_results": {"notes": ["Within 1.5 eV of the Fermi level the density of states, per eV and atom and averaged over about 0.1 eV, is highest (1.30) at −1.20 eV. Within 1.5 eV of the Fermi level it is lowest (0.51) at +0.35 eV."]}, "run_times": {"this_property": ["Our DFT code, r²SCAN single point with density of states (16 atoms, 6×6×6 k-mesh, 12×12×12 k-mesh for the density of states, spin-polarised): 45 s on 16 vCPUs (AMD EPYC)."]}}